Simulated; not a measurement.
{"formula": "Sr2AgZn6Al", "space_group": "C2/m", "property": "orbital make-up of the electronic states", "method": {"name": "r²SCAN, with Löwdin's projections of the states", "program": "our DFT code", "known_error": "In our tests on 61 crystals, our DFT code and VASP agreed within 0.05 eV on a centre and 1 point on a share nine times in ten, but another choice of orbitals often changes a share by 10 to 60% of itself, and typically moves a centre by 0.1 eV, or by 0.3 for an early metal's d and 0.7 for a metal's p."}, "notes": ["Our DFT code projects the states on free atoms' orbitals, made orthogonal by Löwdin's method, and our own script averages over energy, so counts and shares are approximate.", "A shell's centre is the mean energy of the middle 80% of its filled states, over all its element's atoms, and its marks are the means around their 10% and 90% points. Its count includes its share of the bonds, so a formally empty shell has one too.", "In our tests against measurement (in arXiv:1505.05245 and arXiv:2007.11150), r²SCAN put the d states of Zn and Cd 1.6 to 3.2 eV too high.", "Energies are from the Fermi level, and states are counted down to −12 eV, or −17 for Zn 3d and Al 3p. A shell may have gaps between its marks, so its centre is a mean and needn't be a level. Weight in a distant band can pull a mark far out, and the centre too.", "Densities of states are of both spins, and are converged to about 5%, except beside narrow peaks and in dips. Those at the Fermi level are averaged over about 0.1 eV, so beside a steep edge they take in its tail.", "The empty d shell of Sr is projected on for the shares, and not for the counts.", "The d shell of Sr is wide enough to take in part of the neighbours' states, so its weight at the Fermi level can be too high."], "caution": "Some of these results are doubtful; see the notes after them.", "structure": {"cell": {"a": 12.951, "b": 5.122, "c": 9.006, "beta": 133.59}, "sites": [["Sr", "4i", 0.2523, 0, 0.8056], ["Ag", "2a", 0, 0, 0], ["Zn", "4i", 0.2506, 0, 0.4227], ["Zn", "8j", 0.0242, 0.2483, 0.278], ["Al", "2d", 0, 0.5, 0.5]], "relaxed_in": "r²SCAN", "starting_structure": "a calculated one from the Alexandria database"}, "values": {"filled_shells": {"Ag 4d": {"electrons_per_atom": 9.9, "centre_eV": -5.08, "lower_mark_eV": -6.0, "upper_mark_eV": -4.6}, "Zn 3d": {"electrons_per_atom": 10.0, "centre_eV": -7.54, "lower_mark_eV": -8.1, "upper_mark_eV": -7.1}, "Al 3p": {"electrons_per_atom": 3.5, "centre_eV": -2.42, "lower_mark_eV": -6.5, "upper_mark_eV": -0.4}}, "states_at_the_fermi_level_per_eV_per_atom": 0.45, "mean_states_per_eV_per_atom_in_ranges_from_the_fermi_level": {"−1.5 to 0 eV": 0.41, "−0.3 to 0 eV": 0.44, "0 to 0.3 eV": 0.38, "0 to 1.5 eV": 0.36}, "shares_at_the_fermi_level_percent": {"Sr 4d": 37, "Al 3p": 11, "Ag 4d": 1, "Zn 3d": 1, "the rest": 50}, "states_at_the_fermi_level_per_eV_per_atom_of_its_element": {"Sr 4d": 0.84, "Ag 4d": 0.051, "Zn 3d": 0.008, "Al 3p": 0.49}}, "ground_state": {"method": "r²SCAN", "program": "our DFT code", "energy_above_hull_meV_per_atom": 91, "magnetic_order": "none"}, "notes_on_the_results": {"notes": ["Within 1.5 eV of the Fermi level the density of states, per eV and atom and averaged over about 0.1 eV, is highest (0.50) at −0.40 eV. Within 1.5 eV of the Fermi level it is lowest (0.28) at −1.15 eV.", "The rest of the states lies in shells that aren't named, such as most elements' outer s, or in no orbital, as between the atoms. At the Fermi level it is so large that the named shells are a poor description. Most metals' empty p shells aren't projected on, so their neighbours' counts and shares take in part of that weight."]}, "run_times": {"this_property": ["Our DFT code, r²SCAN single point with density of states, 2 runs (10 atoms, 8×8×8 k-mesh, 15×15×15 k-mesh for the density of states): 64 to 71 s each on 16 vCPUs (AMD EPYC).", "Of these, the runs added for the analysis of the shells (methods run: r²SCAN) used 19 vCPU-minutes.", "Of these, the runs added for the analysis of the Fermi level (methods run: r²SCAN) used 17 vCPU-minutes.", "A calculation may also rest on runs that weren't added for it."]}}